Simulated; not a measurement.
{"formula": "Pb(SeO3)2", "space_group": "P2_1/c", "property": "Bader charges", "method": {"name": "r²SCAN, with Bader's analysis of the density", "program": "our DFT code", "known_error": "In our tests on over 100 crystals, our DFT code's and VASP's mean charges of an element differed by 0.01 e in the median, and by about 0.3 e at most, in perchlorates, where our DFT code's match a calculation with all the electrons."}, "notes": ["A Bader charge is not an oxidation state: in a salt it's usually smaller, and in an alloy it also counts how the atoms share the space.", "Our own script averages the atoms' charges, and gives any maximum of the density on a bond between two like atoms of a non-metal or metalloid to those atoms.", "The values leave out spin–orbit coupling.", "The remaining notes are on the crystal's structure and ground state.", "The gap in r²SCAN is typically 20 to 30% too narrow, by our tests."], "structure": {"cell": {"a": 4.866, "b": 8.874, "c": 7.18, "beta": 110.12}, "sites": [["Pb", "2a", 0, 0, 0], ["Se", "4e", 0.363, 0.1537, 0.6893], ["O", "4e", 0.0824, 0.062, 0.7308], ["O", "4e", 0.276, 0.1618, 0.2086], ["O", "4e", 0.3685, 0.6526, 0.58]], "relaxed_in": "r²SCAN", "starting_structure": "a calculated one from the Materials Project"}, "values": {"mean_charges_e": {"Pb": 2.25, "Se": 2.13, "O": -1.08}, "mean_basin_volumes_Å3": {"Pb": 14.0, "Se": 16.6, "O": 16.3}}, "ground_state": {"method": "r²SCAN", "program": "our DFT code", "energy_above_hull_meV_per_atom": 94, "magnetic_order": "none"}, "run_times": {"this_property": ["Our DFT code, r²SCAN single point with Bader charges (18 atoms, 144 k-points): 12 s on 16 vCPUs (AMD EPYC)."]}}